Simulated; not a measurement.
{"material": "amorphous Fe₅₆B₂₄Ta₂₀", "nominal_atomic_percent": {"B": 24.0, "Fe": 56.0, "Ta": 20.0}, "how_its_cells_were_made": "The learned potential PET-OMat-S 1.0 cooled 4 melts of about 100 atoms (starting temperature 3400 to 4000 K) at 95 to 110 K/ps, with its pressure corrected to DFT's, to 45% of their starting temperature, and then to 300 K in a few ps. VASP, in r²SCAN at one k-point, with collinear spin from a ferromagnetic start, then relaxed each glass's atoms and volume at 0 K. So fast a quench leaves more disorder than a real glass has, and the composition may really crystallise or unmix.", "cell": "Number 2 of 4. One cell's values scatter about the glass's.", "atoms_in_the_cell": {"B": 24, "Fe": 56, "Ta": 20}, "structure": {"method": "A learned potential's quench, relaxed in r²SCAN by VASP.", "cubic_cell_side_angstrom": 10.446, "positions_angstrom": {"B": [[0.68, 8.05, 5.8], [0.19, 6.67, 2.17], [1.83, 6.76, 9.04], [1.08, 1.35, 10.31], [3.07, 1.63, 8.01], [1.99, 9.0, 2.8], [9.68, 0.03, 8.22], [7.16, 7.33, 4.12], [8.9, 4.02, 10.29], [3.22, 3.42, 5.2], [0.25, 3.56, 7.99], [0.56, 6.29, 5.88], [4.28, 8.34, 7.28], [8.01, 7.45, 7.19], [2.09, 8.78, 1.05], [5.74, 5.34, 7.35], [6.17, 1.92, 7.93], [8.27, 9.06, 1.72], [9.0, 3.77, 8.49], [4.94, 10.41, 10.41], [7.79, 3.98, 1.26], [5.47, 5.91, 2.03], [1.14, 1.37, 3.18], [5.31, 0.54, 3.4]], "Fe": [[1.89, 3.04, 9.35], [2.25, 7.7, 7.25], [10.42, 8.8, 1.82], [9.44, 4.97, 6.75], [7.91, 0.98, 7.98], [4.59, 1.96, 6.66], [10.15, 2.2, 4.28], [8.1, 3.56, 5.11], [5.2, 6.58, 4.03], [5.72, 3.88, 1.05], [9.47, 5.22, 1.45], [0.97, 7.34, 3.87], [1.1, 7.0, 0.41], [3.85, 6.3, 8.33], [6.76, 0.88, 9.97], [1.08, 3.69, 5.98], [8.66, 3.26, 2.94], [8.81, 7.26, 2.84], [7.15, 5.2, 3.17], [8.04, 9.36, 3.85], [7.24, 5.95, 5.88], [6.73, 0.02, 1.91], [2.93, 10.02, 7.51], [6.46, 8.85, 0.02], [7.22, 3.21, 9.55], [5.41, 9.01, 3.67], [8.94, 10.28, 0.12], [5.52, 4.82, 9.25], [8.05, 9.04, 8.57], [1.52, 5.28, 7.65], [9.65, 1.98, 9.51], [7.9, 5.65, 8.53], [5.11, 6.72, 0.2], [1.84, 3.24, 3.65], [4.61, 6.59, 6.23], [4.34, 2.08, 4.17], [8.03, 1.98, 1.04], [3.0, 0.36, 3.37], [4.1, 9.59, 1.69], [7.18, 5.78, 0.56], [1.33, 0.24, 1.53], [0.72, 9.78, 6.82], [7.02, 3.58, 7.24], [4.89, 1.51, 1.56], [0.16, 5.03, 9.6], [9.1, 7.34, 5.27], [1.08, 1.25, 8.16], [8.8, 9.55, 6.32], [6.53, 7.69, 2.09], [6.48, 2.55, 3.13], [1.56, 5.11, 2.1], [4.58, 0.02, 5.39], [2.64, 2.32, 1.44], [2.93, 0.54, 9.94], [6.07, 7.37, 8.4], [9.28, 0.68, 2.54]], "Ta": [[6.86, 1.12, 5.38], [0.19, 2.9, 1.45], [8.98, 7.44, 0.11], [5.49, 4.13, 5.21], [3.64, 3.99, 7.45], [9.61, 1.98, 6.64], [3.04, 8.6, 4.97], [4.58, 2.4, 9.63], [5.4, 10.23, 8.1], [4.04, 4.29, 2.81], [3.57, 8.38, 9.68], [10.17, 5.02, 3.99], [3.0, 5.06, 10.4], [2.66, 5.64, 5.0], [0.28, 9.84, 4.29], [3.32, 7.11, 2.21], [6.37, 8.51, 5.98], [2.15, 1.32, 5.63], [10.19, 7.29, 7.89], [0.82, 9.36, 9.55]]}}, "density": {"method": "The volume that VASP's r²SCAN gave after the learned potential's quench.", "known_error": "Against 31 measured amorphous metals it was 3% high on average, and its root-mean-square error in a change was 9%.", "g_per_cm3": 10.2}}